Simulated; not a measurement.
{"formula": "Cs2LiAsBr6", "space_group": "Fm-3m", "property": "band gap", "method": {"name": "HSE06, without phonons or spin–orbit coupling, but for the values that name the coupling", "program": "dft", "known_error": "In our tests on 150 semiconductors to which it gave 1 to 4 eV, HSE06 missed the measured gap by 0.3 eV on average, and was up to about 1 eV too narrow in ionic ones."}, "values": {"band_gap_eV": 3.01, "gap_type": "indirect", "valence_top_at": "X", "conduction_bottom_at": "L", "least_direct_gap_eV": 3.46, "least_direct_gap_at": "L", "band_gap_with_spin_orbit_eV": 2.96}, "structure": {"cell": {"a": 10.753}, "sites": [["Cs", "8c", 0.25, 0.25, 0.25], ["Li", "4a", 0, 0, 0], ["As", "4b", 0.5, 0.5, 0.5], ["Br", "24e", 0.2537, 0, 0]], "relaxed_in": "r²SCAN+rVV10", "starting_structure": "a calculated one from the Open Quantum Materials Database"}, "ground_state": {"method": "r²SCAN+rVV10", "program": "dft", "energy_above_hull_meV_per_atom": 24, "band_gap_eV": 2.56, "magnetic_order": "none"}, "notes_on_the_results": {"notes": ["The gap with spin–orbit coupling is HSE06's, less the 0.05 eV that the coupling takes from the gap in r²SCAN on this structure."]}, "run_times": {"this_property": ["HSE06 single point with band energies, 2 runs (10 atoms, 3×3×3 k-mesh): 9 s (bands at 3 k-points) and 9 s (bands at 1 k-point) on 16 vCPUs (Intel Xeon).", "r²SCAN single point, 2 runs (10 atoms): 6 s (3×3×3 k-mesh) and 9 s (5×5×5 k-mesh) on 4 vCPUs (Intel Xeon).", "r²SCAN single point with band energies, 2 runs (10 atoms, 3×3×3 k-mesh): 6 s (bands at 6 k-points) and 12 s (bands at 22 k-points) on 4 vCPUs (Intel Xeon).", "r²SCAN+SOC single point with band energies (10 atoms, 3×3×3 k-mesh, with a search for the band edges over many further k-points): 6 s on 16 vCPUs (Intel Xeon).", "Together these used 8.6 vCPU-minutes.", "Of these, the runs added for a study of the band edges with spin–orbit coupling (methods run: r²SCAN, r²SCAN+SOC) used 3.8 vCPU-minutes.", "A calculation may also rest on runs that weren't added for it."]}}